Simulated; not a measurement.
{"step": "AlCl3* → AlCl2* + Cl*", "covered_by": "Al*, 24 in the cell, or 17.2 a nm²", "face": "Al₃Ta(110)", "about": "Part of a network of reactions for the thermal atomic layer deposition of Al3Ta on itself. The slab was cut from the crystal at rev-vdW-DF2's lattice (a = 3.846, c = 8.550 Å), and is 8.1 Å thick, with its lowest 57% of atoms held and Al outermost. In rev-vdW-DF2 it had the lowest surface energy of 23 endings of 9 low-index faces that aren't polar, each in its smallest cell, at chemical potentials midway between those of the film's equilibria with its two neighbouring solids. In rev-vdW-DF2's tests of this slab with Cl, CO and an adatom, a finer k-mesh than the energies' moved an energy of adsorption by up to 0.01 eV (0.7%), a wider cell (where the site was the same) by 0.01 eV (0.6%), and more held layers by 0.04 eV (2.3%), where the percentages are of those energies' mean size.", "method": "Plane-wave PAW DFT in our DFT code. rev-vdW-DF2 made the structures and vibrations, from starts that learned potentials proposed, and r²SCAN+rVV10, optB88-vdW and RPBE are single points on those structures. optB88-vdW is close kin to rev-vdW-DF2, so their agreement shows little. RPBE has no dispersion, so it binds large fragments too weakly, to the slab and to each other. A star marks what is adsorbed. Energies are electronic, with no zero-point energy unless they say so. PET-MAD ran with D3 dispersion. The slab is Al66Ta18, with its lowest 48 atoms held, in a cell of 1.40 nm² by 27.5 Å, with a dipole correction. Its k-mesh is 2×2 shifted for structures and 3×3 for energies, which are extrapolated from a Gaussian smearing of 0.2 eV. Each energy had a search for lower electronic states. rev-vdW-DF2's also tested for a magnet, and the other methods have spin only where it found one. In a bond or a structure the slab's atoms are marked (s) and the layer's (l), and z is from the slab's highest atom under the layer alone. Atoms count as bonded within 1.22 times the sum of their covalent radii plus 0.1 Å, and hollows of different stacking aren't told apart. Wavenumbers are with the slab held still, so by the reduced mass the stretch of a bond to one of its atoms is too low, by up to about half where that atom is much the lighter. The layer is held still too, so the stretch of a heavy atom's bond to one of its light atoms can be several times too low. The layer serves as the surface. Its atoms stay near their places in the lowest arrangement found in which all touch the slab, and none of the slab's moves by over about 1.8 Å. Each energy is taken against that layer alone. Whatever the equation names is added to the whole layer. Whether such a layer would form, or last at a process's temperature, isn't tested here. Each reactant and product is at its lowest found, in a cell of its own with the whole layer.", "the_layer_alone_in_rev-vdW-DF2": {"copies_by_their_bonds": {"Al to 1 Al": 12, "Al to 5 Al": 6, "Al to 4 Al and 1 Ta": 6}, "contacts_of_bonding_length_between_copies": {"Al–Al": 72}}, "search": "The learned potential PET-MAD began 18 scans and 40 guesses with the bonds half made, and refined the lowest. DFT tried 2 of its lowest paths, and a lower one may exist. Moves between sites are taken to be faster than the step.", "known_errors": ["Against 15 barriers of small molecules on Ru, Rh, Ir and NiAl, derived from measurements (three are those of functionals that match molecular beams, one of them RPBE), the mean absolute error was 0.41 eV (46% of the mean size) in rev-vdW-DF2, 0.50 (55%) in r²SCAN+rVV10, 0.35 (39%) in optB88-vdW and 0.16 (18%) in RPBE. On average rev-vdW-DF2 put the 7 from the gas 0.56 eV (77%) too low, the 5 splittings on the surface 0.29 eV (31%) too low and the 3 recombinations 0.28 eV (22%) too high. In rev-vdW-DF2, 29 differences between them of over 0.2 eV (0.87 on average) were 58% off, and 86% had the right sign. So rev-vdW-DF2 missed our pass mark (0.2 eV and 25%, with differences under 50% off and 85% right in sign). RPBE met it. Trends between faces are barely tested. No measured case had a halogen, a precursor or a large ligand, or was on Mo or a silicide.", "In all 26 whole reactions that were checked against tabulated enthalpies (of metal halides, carbonyls and RuO₄), all four methods put the way from the gaseous precursor to the film too far uphill, by a mean 1.6 to 1.9 eV a molecule (47% to 57% of the mean size). Their spread doesn't show this error, and how it's shared among the steps is unknown.", "That check is of clean faces. Among spectators only two values were checked, water's binding among O on Ru and CO's barrier to burning among O on Rh (with 0.44 of a layer, against the measured 0.5), and the mean absolute error was 0.18 eV (20% of the mean size) in rev-vdW-DF2, 0.33 (37%) in r²SCAN+rVV10, 0.18 (21%) in optB88-vdW and 0.27 (30%) in RPBE. These are too few for a pass.", "A lower arrangement may exist. A fragment that is no step's reactant has seldom had such a start.", "Of 161 random states and tops on covered faces, a search twice as long from another seed found one lower by over 0.1 eV for 29 (18%), by 1.12 eV at most, and only a higher one for 25. It found one for 1 of the 2 that had none.", "In 14 random cases with no spin in the narrower cells, VASP's r²SCAN+rVV10 gave the saddles' heights over their two ends within 0.008 eV of this program's on average (1.0% of their mean size), and 0.04 eV at worst."], "outcome": "The top is a saddle that was converged on DFT's forces, with a negative curvature along its mode. DFT relaxations from its two sides gave the structures before and after it. Those could stop at 0.05 eV/Å, so either may be a shelf and no true minimum.", "top_above_the_reactants_eV": {"covered": {"rev-vdW-DF2": 0.22, "r²SCAN+rVV10": 0.42, "optB88-vdW": 0.18, "RPBE": 0.26, "range": "0.24 eV, 89% of their mean size (0.24 eV without RPBE)"}, "clean": {"rev-vdW-DF2": 0.54, "r²SCAN+rVV10": 0.63, "optB88-vdW": 0.54, "RPBE": 0.44}}, "top_above_the_free_molecule_eV": {"covered": {"rev-vdW-DF2": -0.99, "r²SCAN+rVV10": -0.79, "optB88-vdW": -1.04, "RPBE": -0.18, "range": "0.86 eV, 115% of their mean size (0.25 eV without RPBE)", "signs": "agree"}, "clean": {"rev-vdW-DF2": -1.78, "r²SCAN+rVV10": -1.81, "optB88-vdW": -1.77, "RPBE": -1.01}}, "rise_of_the_top_from_the_clean_face_eV": {"rev-vdW-DF2": 0.79, "r²SCAN+rVV10": 1.01, "optB88-vdW": 0.72, "RPBE": 0.83, "range": "0.29 eV, 35% of their mean size (0.29 eV without RPBE)", "signs": "agree"}, "rates": {"about": "By transition-state theory, at kT/h over the highest in free energy of the top and the two sides, with no tunnelling, diffusion or count of equivalent paths. Where two fragments meet, a constant is per site, and is to be multiplied by both coverages. The adsorbate's atoms vibrate harmonically on a rigid slab, with imaginary modes and those under 50 cm⁻¹ raised to that, which understates the entropy of what is loosely bound. They leave out the layer's own vibrations and the entropy of its arrangements. The products apart have no energy here, so no rise to them is counted.", "°C": [200, 300, 400], "forward": {"rev-vdW-DF2_zero_point_change_to_the_top_eV": -0.01, "rev-vdW-DF2_prefactor_over_the_top_at_300_°C_per_s": "5.1e+12", "log10_rate_constant_per_s": {"rev-vdW-DF2": [10.5, 10.9, 11.2], "r²SCAN+rVV10": [8.3, 9.1, 9.7], "optB88-vdW": [10.9, 11.3, 11.5], "RPBE": [10.0, 10.5, 10.8], "range": [2.6, 2.2, 1.8], "range_without_RPBE": [2.6, 2.2, 1.8]}}, "from_the_gas": {"about": "Of an ideal gas that is trapped at every collision, and then either leaves or takes this step, on 15 sites a nm².", "collisions_per_site_and_s_at_10_Pa": [7000.0, 6400.0, 5900.0], "log10_chance_per_collision": {"rev-vdW-DF2": [0.0, 0.0, 0.0], "r²SCAN+rVV10": [0.0, 0.0, 0.0], "optB88-vdW": [0.0, 0.0, 0.0], "RPBE": [-2.0, -2.2, -2.3], "range": [2.0, 2.2, 2.3], "range_without_RPBE": [0.0, 0.0, 0.0]}}}, "in_rev-vdW-DF2": {"apart": {"AlCl3*": "Al to 5 Al; Cl to 1 Al (×2)", "Cl*": "Cl to 2 Al"}, "along_the_path": {"before": {"eV_against_the_top_on_the_structures_mesh": -0.21, "parting_Al1–Cl4_Å": 2.35, "bonded": "Al to 4 Al; Cl to 1 Al (×2)"}, "top": {"eV_against_the_top_on_the_structures_mesh": 0.0, "parting_Al1–Cl4_Å": 4.3, "bonded": "Al to 4 Al; Cl to 1 Al (×2)"}, "after": {"eV_against_the_top_on_the_structures_mesh": -0.04, "parting_Al1–Cl4_Å": 4.5, "bonded": "Al to 4 Al; Cl to 1 Al; Cl to 2 Al"}}, "at_the_top": {"bonds_to_the_slab_Å": {"Al1–Al(l)": [2.74, 2.77, 2.8, 2.98], "Cl3–Al(l)": [2.5], "Cl4–Al(l)": [2.25]}, "own_bonds_Å": {"Al1–Cl2": 2.14, "Al1–Cl3": 2.28}, "bader_charge_e": -1.35, "bader_charges_e": {"Al1": 1.16, "Cl2": -0.81, "Cl3": -0.87, "Cl4": -0.83}, "work_function_eV": {"the_layer_alone": 4.35, "with_it": 4.97}, "wavenumbers_cm-1": "26 45 51 63 70 72 125 164 176 250 344 471", "structure_Å": "Al1 0.00 0.00 4.25; Cl2 1.42 0.05 5.85; Cl3 -2.00 -0.61 5.16; Cl4 -1.52 3.95 5.01; Al(l) 0.89 2.11 2.75; Al(l) -1.97 -1.85 2.99; Al(l) 0.82 -2.19 2.76; Al(l) -0.55 0.02 1.50; Al(l) -1.83 2.63 3.22"}}, "doubts": ["Some of these results are doubtful; see the notes after them."], "notes_on_the_results": {"doubts": ["On a rigid slab the saddle has no imaginary mode, so its lowest one is left out of the rates."]}, "run_times": ["a search for a fragment's layers with the learned potential PET-MAD (114 atoms): 2,377 s on 16 vCPUs (AMD EPYC).", "anneals by molecular dynamics, and relaxations with a learned potential, and not DFT (108 atoms): 143 s on one shared H100.", "relaxations with a learned potential, and not DFT (108 atoms): 1 s on one shared H100.", "rev-vdW-DF2 relaxation of a slab in our DFT code, 2 runs (108 atoms): 69 to 129 s each on 16 vCPUs (AMD EPYC, Intel Xeon).", "rev-vdW-DF2 single point on a slab in our DFT code, with a search for lower electronic states, 4 runs (108 to 112 atoms): 64 to 701 s each on 16 vCPUs (AMD EPYC, Intel Xeon).", "a search for a fragment's poses with the learned potential PET-MAD (112 atoms): 827 s on 16 vCPUs (AMD EPYC).", "a search for a step's saddles with the learned potential PET-MAD (112 atoms): 1,146 s on 16 vCPUs (Intel Xeon).", "rev-vdW-DF2 search for a saddle and its ends in our DFT code, with the learned potential PET-MAD choosing the steps (112 atoms): 984 s on 16 vCPUs (AMD EPYC).", "r²SCAN+rVV10 single point on a slab in our DFT code, with a search for lower electronic states, 2 runs (108 to 112 atoms): 137 to 146 s each on 16 vCPUs (AMD EPYC).", "optB88-vdW single point on a slab in our DFT code, with a search for lower electronic states, 2 runs (108 to 112 atoms): 74 to 91 s each on 16 vCPUs (Intel Xeon).", "RPBE single point on a slab in our DFT code, with a search for lower electronic states, 2 runs (108 to 112 atoms): 45 to 95 s each on 16 vCPUs (AMD EPYC, Intel Xeon).", "rev-vdW-DF2 force constants of an adsorbate by finite differences in our DFT code (112 atoms): 816 s on 16 vCPUs (Intel Xeon)."]}